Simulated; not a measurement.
{"formula": "ScPdGa2", "space_group": "Cmcm", "property": "surface energy and work function", "of": {"face": "(0 1 0)", "termination": "Sc, with 2 Ga at 0.42 Å beneath it as cut"}, "method": {"name": "r²SCAN on a slab", "program": "dft", "known_error": "In our r²SCAN tests, work functions were 0.2 eV too low on average and up to 0.7 (37 faces of 16 crystals), and five elements' mean surface energies within 21% of measurement; compounds' are untested."}, "notes": ["The surface stress is rough: in our test on one face of a metal, it went from 0.8 to 1.9 N/m with the mesh and the thickness.", "The cut breaks 29.2 Sc–Ga (3.24 Å), 7.3 Ga–Ga (2.58 Å), 7.3 Sc–Pd (2.80 Å) and 7.3 Sc–Sc (3.62 Å) bonds per nm², for the two new faces together.", "The slab is bare and stoichiometric. A learned potential (PET-OMat) chose its cut and starting positions, from which r²SCAN relaxed it. A reconstruction may have been missed, and no other thickness was tried."], "structure": {"cell": {"a": 4.252, "b": 9.793, "c": 6.449}, "sites": [["Sc", "4c", 0, 0.0842, 0.25], ["Pd", "4c", 0, 0.7982, 0.25], ["Ga", "8f", 0, 0.3725, 0.0496]], "relaxed_in": "r²SCAN", "starting_structure": "a calculated one from the Alexandria database", "slab": {"atoms": 24, "thickness_A": 14.7, "surface_cell": {"a": 4.25, "b": 6.45, "gamma": 90.0}}}, "values": {"surface_energy_J_per_m2": 1.32, "work_function_eV": 3.76, "tensile_surface_stress_averaged_over_directions_N_per_m": 0.6, "outer_atoms_move_out_from_slab_middle_A": {"Sc": -0.21}}, "ground_state": {"method": "r²SCAN", "program": "dft", "energy_above_hull_meV_per_atom": 0, "magnetic_order": "none"}, "notes_on_the_results": {"notes": ["Another cut of this face gives 1.31 J/m²."]}, "run_times": {"this_property": ["The learned potential PET-OMat, first guess at the structure, which DFT may not use (8 atoms): 8 s on 4 vCPUs (AMD EPYC).", "The learned potential PET-OMat, screening and relaxations of candidate slabs, 3 runs (at most 112 atoms): from 33 s (1 face) to 2.0 min (13 faces) on 16 vCPUs, summing to 3.2 min.", "r²SCAN relaxation in a fixed cell, 4 runs (cell with vacuum): from 15 s (24 atoms, 54 k-points, 4 steps) to 48 s (16 atoms, 81 k-points, 5 steps) on 16 vCPUs, summing to 1.9 min.", "r²SCAN single point, 7 runs: from 8 s (8 atoms, 1,859 k-points) to 29 s (24 atoms, 117 k-points, cell with vacuum) on 16 vCPUs (AMD EPYC), summing to 2.2 min.", "Together these used 2.0 vCPU-hours.", "These runs were for 4 cuts of its faces together."]}}